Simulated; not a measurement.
{"formula": "FrTl5Cl6", "space_group": "C2/m", "property": "band gap", "method": {"name": "HSE06, without phonons or spin–orbit coupling, but for the values that name the coupling", "program": "dft", "known_error": "In our tests on ten halides of Tl or Pb, HSE06 without spin–orbit coupling missed the measured gap by 0.3 eV on average, either way."}, "notes": ["The change that spin–orbit coupling makes to the gap is from HSE06 made self-consistent with it.", "In our tests on five halides of Tl or Pb, HSE06's gap with the coupling was 0.4 to 1.0 eV narrower than the measured one.", "Coordinates of k are in the reciprocal axes of the conventional cell.", "The remaining notes are on the crystal's structure and ground state.", "Nearly all the compounds of Fr from which the hull is built are copies of like elements' compounds, so a missing competing phase is likelier than usual."], "values": {"band_gap_eV": 3.68, "gap_type": "indirect", "valence_top_at": "Γ", "conduction_bottom_at": "zone-boundary point k = (0, 1, 0)", "least_direct_gap_eV": 3.74, "least_direct_gap_at": "zone-boundary point k = (0, 1, 0)", "band_gap_with_spin_orbit_eV": 3.43, "least_direct_gap_with_spin_orbit_eV": 3.5}, "structure": {"cell": {"a": 7.991, "b": 13.437, "c": 7.96, "beta": 108.52}, "sites": [["Fr", "2a", 0, 0, 0], ["Tl", "2d", 0, 0.5, 0.5], ["Tl", "4g", 0, 0.3291, 0], ["Tl", "4h", 0, 0.1586, 0.5], ["Cl", "4i", 0.2854, 0, 0.764], ["Cl", "8j", 0.2298, 0.3219, 0.7294]], "relaxed_in": "r²SCAN+rVV10", "starting_structure": "a guess, made by putting other elements into another crystal's structure, with its cell estimated from like compounds, by learned potentials and a fit to DFT's volumes"}, "ground_state": {"method": "r²SCAN+rVV10", "program": "dft", "energy_above_hull_meV_per_atom": 46, "band_gap_eV": 3.13, "band_gap_with_spin_orbit_eV": 2.88, "magnetic_order": "none"}, "run_times": {"this_property": ["HSE06 single point with band energies (12 atoms, 18 k-points, bands at 6 k-points): 24 s on 16 vCPUs (Intel Xeon).", "HSE06 single point (12 atoms, 12 k-points): 21 s on 16 vCPUs (Intel Xeon).", "HSE06+SOC single point (12 atoms, 12 k-points): 4.0 min on 32 vCPUs (Intel Xeon).", "Together these used 2.3 vCPU-hours."]}}